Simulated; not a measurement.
{"formula": "PdTi6N4", "space_group": "Cmcm", "property": "electric field gradients and quadrupole couplings", "method": {"name": "r²SCAN", "program": "dft", "known_error": "In our tests on 74 crystals, 83 quadrupole couplings of various elements lay typically 10% from the measured ones, and within 25% four times in five, though small ones can be far off."}, "notes": ["The gradients are for atoms at rest. Vzz is the tensor's principal value of largest size. A coupling is the size of eQVzz/h, for the isotope's tabulated quadrupole moment Q (Stone, IAEA, INDC(NDS)-0833, 2021). A site's number counts its element's sites in the structure's order."], "caution": "Some of these results are doubtful; see the notes after them.", "values": {"sites": {"Pd": {"Vzz_1e21_V_per_m2": null}, "Ti1": {"Vzz_1e21_V_per_m2": -2.66, "asymmetry": 0.22, "isotope": "49Ti", "quadrupole_coupling_size_MHz": 15.9, "highest_NQR_line_MHz": 3.39}, "Ti2": {"Vzz_1e21_V_per_m2": 1.45, "asymmetry": 0.74, "isotope": "49Ti", "quadrupole_coupling_size_MHz": 8.66, "highest_NQR_line_MHz": 1.75}, "Ti3": {"Vzz_1e21_V_per_m2": -0.74, "asymmetry": 0.35, "isotope": "49Ti", "quadrupole_coupling_size_MHz": 4.44, "highest_NQR_line_MHz": 0.939}, "Ti4": {"Vzz_1e21_V_per_m2": -0.94, "asymmetry": 0.4, "isotope": "49Ti", "quadrupole_coupling_size_MHz": 5.62, "highest_NQR_line_MHz": 1.18}, "N1": {"Vzz_1e21_V_per_m2": 0.19, "asymmetry": 0.63, "Vzz_axis": "towards a neighbouring Ti", "isotope": "14N", "quadrupole_coupling_size_MHz": 0.093, "highest_NQR_line_MHz": 0.085}, "N2": {"Vzz_1e21_V_per_m2": -1.12, "asymmetry": 0.01, "Vzz_axis": "towards a neighbouring Ti", "isotope": "14N", "quadrupole_coupling_size_MHz": 0.553, "highest_NQR_line_MHz": 0.416}}}, "structure": {"cell": {"a": 3.037, "b": 10.279, "c": 16.011}, "sites": [["Pd", "4c", 0, 0.1629, 0.25], ["Ti", "4a", 0, 0, 0], ["Ti", "4c", 0, 0.8599, 0.25], ["Ti", "8f", 0, 0.2785, 0.0777], ["Ti", "8f", 0, 0.4645, 0.6468], ["N", "8f", 0, 0.0932, 0.6203], ["N", "8f", 0, 0.3627, 0.5392]], "relaxed_in": "r²SCAN", "starting_structure": "a calculated one from the Alexandria database"}, "ground_state": {"method": "r²SCAN", "program": "dft", "energy_above_hull_meV_per_atom": 29, "magnetic_order": "none"}, "notes_on_the_results": {"notes": ["In 10²¹ V/m², Vzz comes out as +8.92 (asymmetry 0.82) at Pd. That isn't given as a value, since it's what is left of large parts that cancel, on which our codes have disagreed.", "By Löwdin's projections, N1's p orbital along the axis of Vzz holds 1.43 electrons, and the two across it 1.42 each on average; N2's p orbital along the axis of Vzz holds 1.43 electrons, and the two across it 1.43 each on average. These counts move charge from anions to cations, so they compare only between sites with like neighbours, and to about 0.03 electron. In our tests an imbalance of under 0.2 electron followed the gradient poorly.", "At Ti1, Ti2, Ti3 and Ti4, a coarser mesh of k-points may change the gradient by up to a quarter, or by 0.04 × 10²¹ V/m² where it is small.", "Where the asymmetry is near 1, Vzz's sign and axis say little."]}, "run_times": {"this_property": ["r²SCAN single point with electric field gradients, 2 runs (22 atoms): 30 s (441 k-points) and 45 s (768 k-points) on 16 vCPUs (Intel Xeon).", "r²SCAN single point (22 atoms, 441 k-points): 36 s on 16 vCPUs (Intel Xeon).", "Together these used 30 vCPU-minutes."]}}